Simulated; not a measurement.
{"step": "Ru(Me-amd)2(CO)2* → Ru(CH3NC(CH3)NCH2)(Me-amd)(CO)2* + H*", "covered_by": "Si*, 10 in the cell, or 5.9 a nm²", "abbreviations": {"Me-amd": "N,N'-dimethylacetamidinate, C4H9N2"}, "face": "Ru(10-15)", "about": "Part of a network of reactions for the thermal atomic layer deposition of Ru on itself. The slab was cut from the crystal at rev-vdW-DF2's lattice (a = 2.711, c = 4.276 Å), and is 7.2 Å thick, with its lowest 50% of atoms held. It has narrow (0001) terraces, between steps of both close-packed sorts. In rev-vdW-DF2's tests of this slab with Cl, CO and an adatom, a finer k-mesh than the energies' moved an energy of adsorption by up to 0.01 eV (0.6%), a wider cell (where the site was the same) by 0.01 eV (0.6%), and more held layers by 0.13 eV (7.0%), where the percentages are of those energies' mean size.", "method": "Plane-wave PAW DFT in our DFT code. rev-vdW-DF2 made the structures and vibrations, from starts that learned potentials proposed, and r²SCAN+rVV10, optB88-vdW and RPBE are single points on those structures. optB88-vdW is close kin to rev-vdW-DF2, so their agreement shows little. RPBE has no dispersion, so it binds large fragments too weakly, to the slab and to each other. A star marks what is adsorbed. Energies are electronic, with no zero-point energy unless they say so. PET-MAD ran with D3 dispersion. The slab is Ru100, with its lowest 50 atoms held, in a cell of 1.69 nm² by 27.5 Å, with a dipole correction. Its k-mesh is 2×2 shifted for structures and 2×2 shifted for energies, which are extrapolated from a Gaussian smearing of 0.2 eV. Each energy had a search for lower electronic states. rev-vdW-DF2's also tested for a magnet, and the other methods have spin only where it found one. In a bond or a structure the slab's atoms are marked (s) and the layer's (l), and z is from the slab's highest atom under the layer alone. Atoms count as bonded within 1.22 times the sum of their covalent radii plus 0.1 Å, and hollows of different stacking aren't told apart. Wavenumbers are with the slab held still, so by the reduced mass the stretch of a bond to one of its atoms is too low, by up to about half where that atom is much the lighter. The layer is held still too, so the stretch of a heavy atom's bond to one of its light atoms can be several times too low. The layer serves as the surface. Its atoms stay near their places in the lowest arrangement found in which all touch the slab, and none of the slab's moves by over about 1.8 Å. Each energy is taken against that layer alone. Whatever the equation names is added to the whole layer. Whether such a layer would form, or last at a process's temperature, isn't tested here. Each reactant and product is at its lowest found, in a cell of its own with the whole layer.", "the_layer_alone_in_rev-vdW-DF2": {"copies_by_their_bonds": {"Si to 5 Ru": 10}, "contacts_of_bonding_length_between_copies": {"Si–Si": 10}}, "search": "The learned potential PET-MAD began 18 scans and 40 guesses with the bonds half made, and refined the lowest. Another search began from a low pose of Ru(Me-amd)2(CO)2* that DFT had relaxed. DFT tried only the lowest few paths, and a lower one may exist. Moves between sites are taken to be faster than the step.", "known_errors": ["Against 15 barriers of small molecules on Ru, Rh, Ir and NiAl, derived from measurements (three are those of functionals that match molecular beams, one of them RPBE), the mean absolute error was 0.41 eV (46% of the mean size) in rev-vdW-DF2, 0.50 (55%) in r²SCAN+rVV10, 0.35 (39%) in optB88-vdW and 0.16 (18%) in RPBE. On average rev-vdW-DF2 put the 7 from the gas 0.56 eV (77%) too low, the 5 splittings on the surface 0.29 eV (31%) too low and the 3 recombinations 0.28 eV (22%) too high. In rev-vdW-DF2, 29 differences between them of over 0.2 eV (0.87 on average) were 58% off, and 86% had the right sign. So rev-vdW-DF2 missed our pass mark (0.2 eV and 25%, with differences under 50% off and 85% right in sign). RPBE met it. Trends between faces are barely tested. No measured case had a halogen, a precursor or a large ligand, or was on Mo or a silicide.", "In all 26 whole reactions that were checked against tabulated enthalpies (of metal halides, carbonyls and RuO₄), all four methods put the way from the gaseous precursor to the film too far uphill, by a mean 1.6 to 1.9 eV a molecule (47% to 57% of the mean size). Their spread doesn't show this error, and how it's shared among the steps is unknown.", "That check is of clean faces. Among spectators only two values were checked, water's binding among O on Ru and CO's barrier to burning among O on Rh (with 0.44 of a layer, against the measured 0.5), and the mean absolute error was 0.18 eV (20% of the mean size) in rev-vdW-DF2, 0.33 (37%) in r²SCAN+rVV10, 0.18 (21%) in optB88-vdW and 0.27 (30%) in RPBE. These are too few for a pass.", "A lower arrangement may exist. A fragment that is no step's reactant has seldom had such a start.", "Of 161 random states and tops on covered faces, a search twice as long from another seed found one lower by over 0.1 eV for 29 (18%), by 1.12 eV at most, and only a higher one for 25. It found one for 1 of the 2 that had none.", "In 14 random cases with no spin in the narrower cells, VASP's r²SCAN+rVV10 gave the saddles' heights over their two ends within 0.008 eV of this program's on average (1.0% of their mean size), and 0.04 eV at worst."], "outcome": "The top is a saddle that was converged on DFT's forces, with a negative curvature along its mode. DFT relaxations from its two sides gave the structures before and after it. Those could stop at 0.05 eV/Å, so either may be a shelf and no true minimum.", "top_above_the_reactants_eV": {"covered": {"rev-vdW-DF2": 0.97, "r²SCAN+rVV10": 1.0, "optB88-vdW": 1.09, "RPBE": 1.08, "range": "0.12 eV, 12% of their mean size (0.12 eV without RPBE)"}, "clean": {"rev-vdW-DF2": 0.73, "r²SCAN+rVV10": 0.82, "optB88-vdW": 0.87, "RPBE": 0.93}}, "top_above_the_free_molecule_eV": {"covered": {"rev-vdW-DF2": -3.03, "r²SCAN+rVV10": -3.56, "optB88-vdW": -2.94, "RPBE": 0.15, "range": "3.71 eV, 153% of their mean size (0.62 eV without RPBE)", "signs": "differ, but only by RPBE's"}, "clean": {"rev-vdW-DF2": -4.94, "r²SCAN+rVV10": -5.62, "optB88-vdW": -4.67, "RPBE": -0.96}}, "rise_of_the_top_from_the_clean_face_eV": {"rev-vdW-DF2": 1.91, "r²SCAN+rVV10": 2.06, "optB88-vdW": 1.74, "RPBE": 1.11, "range": "0.95 eV, 56% of their mean size (0.32 eV without RPBE)", "signs": "agree"}, "rates": {"about": "By transition-state theory, at kT/h over the highest in free energy of the top and the two sides, with no tunnelling, diffusion or count of equivalent paths. Where two fragments meet, a constant is per site, and is to be multiplied by both coverages. The adsorbate's atoms vibrate harmonically on a rigid slab, with imaginary modes and those under 50 cm⁻¹ raised to that, which understates the entropy of what is loosely bound. They leave out the layer's own vibrations and the entropy of its arrangements. The products apart have no energy here, so no rise to them is counted.", "°C": [200, 300, 400], "forward": {"rev-vdW-DF2_zero_point_change_to_the_top_eV": -0.2, "rev-vdW-DF2_prefactor_over_the_top_at_300_°C_per_s": "1.4e+13", "log10_rate_constant_per_s": {"rev-vdW-DF2": [4.8, 6.3, 7.4], "r²SCAN+rVV10": [4.5, 6.1, 7.2], "optB88-vdW": [3.5, 5.2, 6.5], "RPBE": [3.7, 5.4, 6.6], "range": [1.3, 1.1, 0.9], "range_without_RPBE": [1.3, 1.1, 0.9]}}, "from_the_gas": {"about": "Of an ideal gas that is trapped at every collision, and then either leaves or takes this step, on 15 sites a nm².", "collisions_per_site_and_s_at_10_Pa": [4500.0, 4100.0, 3700.0], "log10_chance_per_collision": {"rev-vdW-DF2": [0.0, 0.0, 0.0], "r²SCAN+rVV10": [0.0, 0.0, 0.0], "optB88-vdW": [0.0, 0.0, 0.0], "RPBE": [-10.7, -10.6, -10.4], "range": [10.7, 10.6, 10.4], "range_without_RPBE": [0.0, 0.0, 0.0]}}}, "in_rev-vdW-DF2": {"apart": {"Ru(Me-amd)2(CO)2*": "Ru to 1 Ru and 1 Si; N to 1 Ru; N to 1 Si (×2); C to 1 Ru"}, "along_the_path": {"before": {"eV_against_the_top_on_the_structures_mesh": -0.98, "parting_C2–H3_Å": 1.09, "bonded": "Ru to 1 Ru and 1 Si; N to 1 Ru; N to 1 Si (×2); C to 1 Ru"}, "top": {"eV_against_the_top_on_the_structures_mesh": 0.0, "parting_C2–H3_Å": 1.42, "bonded": "Ru to 1 Ru and 2 Si; C to 1 Ru (×2); H to 1 Ru; N to 1 Ru; N to 1 Si (×2)"}, "after": {"eV_against_the_top_on_the_structures_mesh": -0.44, "parting_C2–H3_Å": 2.22, "bonded": "Ru to 1 Ru and 2 Si; C to 1 Ru (×2); H to 3 Ru; N to 1 Ru; N to 1 Si (×2)"}}, "at_the_top": {"bonds_to_the_slab_Å": {"Ru1–Si(l)": [2.47, 3.02], "Ru1–Ru(s)": [2.85], "C2–Ru(s)": [2.28], "H3–Ru(s)": [1.79], "N6–Ru(s)": [2.11], "N12–Si(l)": [1.88], "N21–Si(l)": [1.94], "C32–Ru(s)": [2.0]}, "own_bonds_Å": {"Ru1–N6": 2.17, "C2–N6": 1.42, "N6–C7": 1.39, "C7–C8": 1.5, "C7–N12": 1.32, "N12–C13": 1.46, "Ru1–N21": 2.15, "C17–N21": 1.48, "N21–C22": 1.43, "C22–C23": 1.49, "Ru1–N27": 2.22, "C22–N27": 1.29, "N27–C28": 1.45, "Ru1–C32": 2.12, "C32–O33": 1.19, "Ru1–C34": 1.9, "C34–O35": 1.16}, "bader_charge_e": -1.05, "bader_charges_e": {"Ru1": 0.72, "C2": 0.26, "N6": -1.06, "C7": 0.96, "C8": 0.03, "N12": -1.39, "C13": 0.31, "C17": 0.3, "N21": -1.26, "C22": 0.96, "C23": -0.0, "N27": -1.15, "C28": 0.34, "C32": 0.68, "O33": -1.13, "C34": 0.87, "O35": -1.14}, "work_function_eV": {"the_layer_alone": 4.97, "with_it": 3.75}, "wavenumbers_cm-1": "740i 41 46 58 66 71 80 95 103 107 121 129 135 141 155 173 184 208 214 221 229 251 253 257 262 271 289 304 323 325 342 351 380 397 428 448 469 483 510 519 539 553 558 586 617 640 770 806 908 924 958 990 992 1025 1047 1083 1084 1086 1099 1108 1116 1120 1135 1142 1161 1237 1313 1345 1349 1375 1380 1392 1402 1409 1416 1420 1422 1424 1427 1428 1431 1440 1445 1481 1513 1645 1708 1931 2892 2911 2921 2922 2939 2967 2973 2975 2985 2986 2998 3009 3021 3024 3027 3066 3078", "structure_Å": "Ru1 0.00 0.00 2.60; C2 0.92 3.04 2.24; H3 1.18 3.63 0.98; H4 1.90 2.60 2.46; H5 0.74 4.01 2.71; N6 -0.18 2.14 2.29; C7 -1.31 2.45 3.03; C8 -1.16 2.82 4.47; H9 -1.75 2.16 5.12; H10 -0.12 2.76 4.78; H11 -1.53 3.85 4.63; N12 -2.48 2.49 2.41; C13 -3.72 2.69 3.16; H14 -4.56 2.38 2.51; H15 -3.74 2.09 4.08; H16 -3.86 3.75 3.42; C17 0.92 -2.92 3.33; H18 1.94 -2.65 3.02; H19 0.79 -4.00 3.19; H20 0.79 -2.67 4.39; N21 -0.04 -2.14 2.52; C22 -1.40 -2.25 2.96; C23 -2.04 -3.57 3.22; H24 -3.04 -3.60 2.76; H25 -2.15 -3.75 4.30; H26 -1.45 -4.38 2.78; N27 -1.89 -1.06 3.09; C28 -3.28 -0.81 3.41; H29 -3.32 -0.16 4.30; H30 -3.85 -1.72 3.61; H31 -3.75 -0.28 2.56; C32 2.03 0.13 2.01; O33 3.04 0.23 2.64; C34 0.61 0.13 4.39; O35 1.00 0.24 5.48; Ru(s) 1.39 -0.02 0.12; Si(l) -1.22 0.05 0.45; Si(l) 0.17 -2.26 0.60; Ru(s) 0.05 2.46 0.22; Si(l) -2.47 2.57 0.54"}}, "notes": ["Ru(Me-amd)2(CO)2* is bound differently on the clean face (Ru to 2 Ru; N to 1 Ru (×3); C to 1 Ru (×3); N to 2 Ru; O to 1 Ru), so the two faces' values are of unlike states."], "doubts": ["Some of these results are doubtful; see the notes after them."], "notes_on_the_results": {"doubts": ["In rev-vdW-DF2 1 of 6 starts of Ru(Me-amd)2(CO)2* didn't stay as they were. The lowest of those became Ru(Me-amd)2(CO)* + CO*, 0.53 eV above the given state, which may be short-lived.", "In rev-vdW-DF2 1 of 4 starts of Ru(Me-amd)2(CO)2* on the clean face didn't stay as they were. The lowest of those became Ru(Me-amd)(CO)2* + Me-amd*, 0.19 eV below the given state, which may be short-lived."]}, "run_times": ["a search for a fragment's layers with the learned potential PET-MAD (140 atoms): 3,524 s on 16 vCPUs (Intel Xeon).", "anneals by molecular dynamics, and relaxations with a learned potential, and not DFT (110 atoms): 104 s on one shared H100.", "relaxations with a learned potential, and not DFT (110 atoms): 2 s on one shared H100.", "rev-vdW-DF2 relaxation of a slab in our DFT code, 2 runs (110 atoms): 176 to 460 s each on 16 vCPUs (Intel Xeon).", "rev-vdW-DF2 single point on a slab in our DFT code, with a search for lower electronic states, 4 runs (110 to 145 atoms): 123 to 1,407 s each on 16 vCPUs (AMD EPYC, Intel Xeon).", "a search for a fragment's poses with the learned potential PET-MAD (145 atoms): 3,088 s on 16 vCPUs (AMD EPYC).", "a search for a step's saddles with the learned potential PET-MAD, 2 runs (145 atoms): 1,284 to 2,473 s each on 16 vCPUs (AMD EPYC, Intel Xeon).", "rev-vdW-DF2 search for a saddle and its ends in our DFT code, with the learned potential PET-MAD choosing the steps, 2 runs (145 atoms): 4,324 to 4,772 s each on 16 vCPUs (AMD EPYC 9755, Intel Xeon).", "r²SCAN+rVV10 single point on a slab in our DFT code, with a search for lower electronic states, 2 runs (110 to 145 atoms): 352 to 428 s each on 16 vCPUs (AMD EPYC).", "optB88-vdW single point on a slab in our DFT code, with a search for lower electronic states, 2 runs (110 to 145 atoms): 72 to 168 s each on 16 vCPUs (AMD EPYC).", "RPBE single point on a slab in our DFT code, with a search for lower electronic states, 2 runs (110 to 145 atoms): 66 to 72 s each on 16 vCPUs (AMD EPYC).", "rev-vdW-DF2 force constants of an adsorbate by finite differences in our DFT code, 6 runs (145 atoms): 1,603 to 2,585 s each on 16 vCPUs (AMD EPYC, Intel Xeon)."]}